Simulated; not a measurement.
{"formula": "MnPt3O8", "space_group": "R-3m", "property": "lattice thermal conductivity", "of": {"temperature_K": 600}, "method": {"name": "the phonons' Boltzmann equation with three-phonon, four-phonon and isotope scattering but none by spins, and wave-like tunnelling between branches, on forces from r²SCAN+rVV10", "program": "The DFT code, phono3py 4.13 and FourPhonon 1.3, with our own scripts for the force constants", "known_error": "In our test of r²SCAN+rVV10 near 300 K on 14 crystals of layers or chains, and none of molecules, it was typically a factor of 1.4 from the measured value, and mostly too high. None of those was a metal or a magnet, or held hydrogen."}, "notes": ["The conductivity is a mean over directions, for the perfect lattice as it is at 0 K, whether or not that survives to this temperature.", "The force constants were fitted to the forces in 46 randomly displaced supercells, with Born charges found by perturbation theory with PBEsol+U, on the crystal as relaxed in that, with a U of 3.9 eV on Mn.", "Across weak bonds the value is the least sure: in three layered crystals, other random supercells moved it by 11 to 24%, and the ratio of the best direction to the worst by up to 37%.", "The strongest bonds set the cubic forces' share, which says little of a loosely held atom.", "The carriers' medians are weighted by the heat that each mode carries, and that of the free path needn't be the product of the other two. These medians follow whichever modes still carry the heat, so more scattering can raise them.", "The carriers' speed along a direction is only its part that way, and the figures that name no direction are of the mean.", "Branches are counted from the lowest at each wavevector.", "The phonons' mesh has 729 wavevectors, and a listed mode's share of the heat is that of all its equivalent wavevectors together. The modes nearest Γ also stand for the longer waves that the mesh misses, so their shares, and those of the lowest frequencies, depend on the mesh.", "Tunnelling between branches is in the conductivity, and is left out of the shares of the heat and of the medians.", "The grains' walls are taken to scatter every phonon. The values by axis within one grain include tunnelling.", "The crystal is taken as perfectly ordered, and any mixing of its elements on one kind of site, as in a solid solution, would usually lower the conductivity, and greatly if their masses differ widely.", "An element's sites are numbered in the order in which the structure lists them.", "The heat capacity and the diffusivity too are the vibrations' alone.", "Wavevectors q are in the reciprocal axes of the conventional cell.", "The values leave out spin–orbit coupling.", "The remaining notes are on the crystal's structure and ground state.", "A non-collinear magnetic order, of which none was calculated, may be lower.", "Without a U, the gap in r²SCAN+rVV10 of a compound with moments on an open d shell can be several times too narrow.", "r²SCAN+rVV10 can choose the wrong magnetic order, or give one to a crystal that really has none."], "structure": {"cell": {"a": 6.107, "c": 12.782}, "sites": [["Mn", "3a", 0, 0, 0], ["Pt", "9e", 0.5, 0, 0], ["O", "6c", 0, 0, 0.2579], ["O", "18h", 0.16, 0.84, 0.0729]], "relaxed_in": "r²SCAN+rVV10", "starting_structure": "a calculated one from the Alexandria database"}, "values": {"conductivity_W_per_m_K": 36, "conductivity_by_axis_W_per_m_K": {"a": 53, "b": 53, "c": 2.4}, "isotopically_pure_conductivity_W_per_m_K": 36, "conductivity_in_100_nm_grains_W_per_m_K": 20, "conductivity_by_axis_within_one_100_nm_grain_W_per_m_K": {"a": 29, "b": 29, "c": 1.5}, "frequency_below_which_heat_is_carried_in_100_nm_grains_cm-1": {"50%": 109, "90%": 224}, "percent_of_heat_by_the_lowest_three_branches_in_100_nm_grains": 58, "lattice_thermal_diffusivity_mm2_per_s": 11, "isochoric_heat_capacity_MJ_per_m3_K": 3.28, "heat_carriers": {"median_free_path_nm": 72, "median_speed_km_per_s": 3.5, "median_lifetime_ps": 17, "percent_of_heat_capacity_that_carries_half_the_heat": 2.9}, "heat_carriers_along_the_best_direction": {"median_speed_km_per_s": 2.9, "median_lifetime_ps": 17, "percent_of_heat_capacity_that_carries_half_the_heat": 1.9}, "heat_carriers_along_the_worst_direction": {"median_speed_km_per_s": 1.2, "median_lifetime_ps": 27, "percent_of_heat_capacity_that_carries_half_the_heat": 0.35}, "frequency_below_which_heat_is_carried_cm-1": {"50%": 86, "90%": 184}, "percent_of_heat_by_frequency_cm-1": {"0 to 50": 21, "50 to 75": 18, "75 to 100": 20, "100 to 125": 14, "125 to 150": 9, "150 to 175": 5, "175 to 200": 4, "200 to 225": 2, "225 to 250": 1, "over 250": 4}, "percent_of_heat_by_branch": {"1": 14, "2": 25, "3": 30, "4": 9, "5": 5, "6": 3, "7 to 36": 14}, "modes_that_carry_the_most_heat": [{"branch": 3, "at": "q = (1/9, 0, 0)", "equivalent_wavevectors": 6, "frequency_cm-1": 43, "speed_km_per_s": 6.2, "lifetime_ps": 66, "percent_of_heat": 2.8}, {"branch": 3, "at": "q = (1/9, 0, 1/3)", "equivalent_wavevectors": 6, "frequency_cm-1": 46, "speed_km_per_s": 5.8, "lifetime_ps": 59, "percent_of_heat": 2.4}, {"branch": 2, "at": "q = (1/9, 0, 0)", "equivalent_wavevectors": 6, "frequency_cm-1": 26, "speed_km_per_s": 3.8, "lifetime_ps": 140, "percent_of_heat": 2.2}, {"branch": 3, "at": "q = (1/9, 1/9, 1/3)", "equivalent_wavevectors": 12, "frequency_cm-1": 76, "speed_km_per_s": 6.0, "lifetime_ps": 31, "percent_of_heat": 2.1}, {"branch": 3, "at": "q = (0, 1/9, 1/3)", "equivalent_wavevectors": 6, "frequency_cm-1": 45, "speed_km_per_s": 5.8, "lifetime_ps": 49, "percent_of_heat": 2.0}, {"branch": 2, "at": "q = (0, 1/9, 1/3)", "equivalent_wavevectors": 6, "frequency_cm-1": 29, "speed_km_per_s": 3.5, "lifetime_ps": 92, "percent_of_heat": 1.5}, {"branch": 3, "at": "q = (1/9, 1/9, 2/3)", "equivalent_wavevectors": 12, "frequency_cm-1": 78, "speed_km_per_s": 5.6, "lifetime_ps": 23, "percent_of_heat": 1.3}, {"branch": 2, "at": "q = (1/9, 0, 1/3)", "equivalent_wavevectors": 6, "frequency_cm-1": 28, "speed_km_per_s": 3.5, "lifetime_ps": 78, "percent_of_heat": 1.3}], "heat_capacity_weighted_anharmonic_linewidth_percent_of_frequency": 0.65, "cubic_forces_at_classical_thermal_displacements_percent_of_harmonic": 17, "four_phonon_percent_of_heat_carrying_phonons_scattering": 7, "tunnelling_percent_of_conductivity": 1}, "ground_state": {"method": "r²SCAN+rVV10", "program": "dft", "energy_above_hull_meV_per_atom": 108, "magnetic_order": "antiferromagnetic"}, "notes_on_the_results": {"notes": ["The forces are those of the antiferromagnetic state that was calculated, at 0 K. Its spins then have less symmetry than the crystal, so the fit averages the force constants over their domains, and misses the harmonic forces by 1.1%. Heat that the spins carry is left out, and so is their scattering of phonons. That scattering would lower the lattice's part, above all where the spins are disordered. In our test at 300 K, MnF₂, MnO and MnTe, and NiO and Fe₂O₃ with a U, came out at 0.7 to 1.4 times their measured conductivities, but Cr₂O₃ at 3.4 times.", "The conductivity would be 10% higher without four-phonon scattering, and 13% lower in the relaxation-time approximation.", "Our own correction for the longest sound waves, which phono3py's mesh samples poorly, gives 6% of the conductivity.", "By the fitted force constants, the lowest optical mode at Γ is 137 cm⁻¹, moving the atoms mostly along c, with 91% of its kinetic energy on Pt; and the lowest mode of the waves that double the cell, at q = (0, 0, 3/2), is 34 cm⁻¹, moving the atoms mostly perpendicular to c, with 77% of its kinetic energy on Pt and 16% on O (12% on O2). Under 40 cm⁻¹ the fit can be off by tens of cm⁻¹, and can hide a weak instability. A mode can be low because its atoms are heavy, so these shares needn't show which atom is held most loosely.", "A separate calculation of its harmonic spectrum, by frozen waves, found no imaginary mode at its own wavevectors."]}, "run_times": {"this_property": ["Drawing of randomly displaced supercells: 2 s on 4 vCPUs (AMD EPYC).", "r²SCAN+rVV10 single point, 50 runs (spin-polarised): from 25 s (72 atoms, 2×2×2 k-mesh) to 2.7 min (120 atoms, 18 k-points) on 16 vCPUs, summing to 45 min.", "PBEsol+U single point (24 atoms, 32 k-points, spin-polarised): 22 s on 4 vCPUs (AMD EPYC).", "PBEsol+U single point (24 atoms, 192 k-points, spin-polarised): 25 s on 16 vCPUs (AMD EPYC).", "PBEsol+U relaxation, 3 runs (24 atoms, spin-polarised): from 17 s (60 k-points, 2 steps) to 23 s (32 k-points, 9 steps) on 16 vCPUs (AMD EPYC), summing to 60 s.", "PBEsol+U single point with band energies, 3 runs (24 atoms, 147 k-points, spin-polarised): from 13 s (bands at 34 k-points) to 49 s (bands at 151 k-points) on 16 vCPUs (AMD EPYC), summing to 84 s.", "PBEsol+U DFPT permittivity and Born charges with their ground state (24 atoms, 75 k-points, further k-points of its own for the field's response, spin-polarised): 2.0 min on 16 vCPUs (AMD EPYC).", "phono3py and FourPhonon, phonon Boltzmann transport with three-phonon scattering and randomly sampled four-phonon processes, after a fit of force constants to given forces (12 atoms, 729 three-phonon q-points): 4.6 min on 16 vCPUs (AMD EPYC).", "Together these used 14 vCPU-hours."]}}